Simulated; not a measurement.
{"formula": "MoOs3", "space_group": "P6_3/mmc", "property": "Bader charges", "method": {"name": "r²SCAN, with Bader's analysis of the density", "program": "our DFT code", "known_error": "In our tests on over 100 crystals, our DFT code's and VASP's mean charges of an element differed by 0.01 e in the median, and by about 0.3 e at most, in perchlorates, where our DFT code's match a calculation with all the electrons."}, "notes": ["A Bader charge is not an oxidation state: in a salt it's usually smaller, and in an alloy it also counts how the atoms share the space.", "Our own script averages the atoms' charges, and gives any maximum of the density on a bond between two like atoms of a non-metal or metalloid to those atoms.", "Electrons between the atoms, as in an electride, count as an atom's unless the density has a maximum there.", "The values leave out spin–orbit coupling."], "structure": {"cell": {"a": 5.511, "c": 4.37}, "sites": [["Mo", "2c", "1/3", "2/3", 0.25], ["Os", "6h", 0.8337, 0.6674, 0.25]], "relaxed_in": "r²SCAN", "starting_structure": "a calculated one, made by putting other elements into a structure from the Materials Project or the Crystallography Open Database and relaxing it with the learned potential PET-OMat"}, "values": {"mean_charges_e": {"Mo": 0.96, "Os": -0.32}, "mean_basin_volumes_Å3": {"Mo": 11.8, "Os": 15.2}}, "ground_state": {"method": "r²SCAN", "program": "our DFT code", "energy_above_hull_meV_per_atom": 0, "magnetic_order": "none"}, "run_times": {"this_property": ["Our DFT code, r²SCAN single point with Bader charges (8 atoms, 891 k-points): 37 s on 4 vCPUs (Intel Xeon)."]}}